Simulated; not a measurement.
{"formula": "Sr2Hf3O8", "space_group": "C2/m", "property": "point defect", "of": {"defect": "Hf on Sr's site"}, "method": {"name": "r²SCAN supercell at one k-point, searched from several starting structures in PBEsol, relaxed in VASP, given its energies by single points in our DFT code, corrected for its size, and set against HSE06's band edges", "program": "VASP 6.6.1 for the supercells' structures, with our DFT code for their energies, our DFT code for the band edges and the permittivity, and pydefect 0.10.1 for the correction", "known_error": "This sort of defect wasn't checked systematically, but donors' levels deeper than 0.1 eV were 0.4 eV from measured ones on average, and anion vacancies' 0.6 eV; formation energies were 0.5 eV off for Schottky and Frenkel pairs, nearly all in halides, and a like calculation of neutral oxygen vacancies was 0.8 eV off. All those tests but the oxygen vacancies' had VASP's energies for the supercells, and not our DFT code's. The cells weren't relaxed again in our DFT code, which would usually change the energies only slightly. A capture's relaxation and emission peak are more sensitive to that."}, "notes": ["Charges from +2 to −4 were calculated, in a supercell of 65 atoms whose images lie 9.9 Å apart. There, at one mean-value k-point, away from Γ, VASP relaxed 30 defect structures with PBEsol, and then, with r²SCAN, the best at each charge that the defect held. A relaxation stops, often at its first step in the second functional, once it is predicted to gain under 4 meV more in the first or 8 meV in the second, and that gain is counted. One that runs out of steps may have up to 50 meV left. The size correction (after Kumagai and Oba) uses a static permittivity of 9.4 to 17.6 by axis.", "The remaining notes are on the crystal's structure and ground state.", "The gap in r²SCAN is typically 20 to 30% too narrow, by our tests."], "caution": "Some of these results are doubtful; see the notes after them.", "values": {"host_band_gap_eV": 5.95, "stable_charges": [2, 1, -1, -2, -3], "further_charges_may_be_stable": true, "transition_levels": [{"charges": "+2/+1", "above_valence_band_eV": 4.84, "below_conduction_band_eV": 1.11, "kind": "electron localised at the defect"}, {"charges": "+1/-1", "above_valence_band_eV": null, "below_conduction_band_eV": null}, {"charges": "-1/-2", "above_valence_band_eV": 5.55, "below_conduction_band_eV": 0.4}, {"charges": "-2/-3", "above_valence_band_eV": 5.78, "below_conduction_band_eV": 0.17}], "formation_energy_with_fermi_level_at_valence_band_top_eV": {"+2": -7.46, "+1": -2.61, "0": 2.84, "-1": 8.13, "-2": 13.68, "-3": 19.46}, "formation_energy_with_fermi_level_in_mid_gap_eV": -1.5, "growth_for_these_energies": {"favours_the_defect": "most", "chemical_potentials_from_elements_at_0_K_eV": {"Hf": -0.06, "Sr": -1.18}, "in_equilibrium_with": ["the phases into which the crystal would decompose, in its place", "solid HfO₂ from the Materials Project", "solid SrHfO₃ from the Materials Project", "solid Hf₆O (structure by analogy)"]}, "opposite_growth": {"chemical_potentials_from_elements_at_0_K_eV": {"Hf": -9.21, "Sr": -5.75}, "in_equilibrium_with": ["the phases into which the crystal would decompose, in its place", "O₂ gas at 1000 K and 1 bar", "solid HfO₂ from the Materials Project", "solid SrHfO₃ from the Materials Project"], "adds_to_formation_energy_eV": 4.57}, "unpaired_electrons": {"+2": 0, "+1": 1, "-1": 1, "-2": 0, "-3": 1}, "capture_of_a_carrier": {"charge_before": 1, "captures": "hole", "zero_phonon_line_eV": 4.84, "relaxation_energy_eV": 1.26, "mean_phonon_energy_meV": 58, "huang_rhys_factor": 21.8, "classical_barrier_to_nonradiative_capture_eV": 2.56, "emission_peak_if_radiative_eV": 3.58, "emission_width_at_300_K_eV": 0.71}}, "structure": {"cell": {"a": 11.859, "b": 6.515, "c": 5.451, "beta": 110.71}, "sites": [["Sr", "4i", 0.2798, 0, 0.8409], ["Hf", "2a", 0, 0, 0], ["Hf", "4h", 0, 0.2629, 0.5], ["O", "4i", 0.0961, 0, 0.4071], ["O", "4i", 0.3969, 0, 0.5445], ["O", "8j", 0.1027, 0.2169, 0.8912]], "relaxed_in": "r²SCAN", "starting_structure": "a calculated one from the Alexandria database"}, "ground_state": {"method": "r²SCAN", "program": "our DFT code", "energy_above_hull_meV_per_atom": 69, "magnetic_order": "none"}, "notes_on_the_results": {"notes": ["Aligned by the mean electrostatic potential, HSE06's valence-band top lies 0.73 eV below r²SCAN's, and its conduction-band bottom 0.37 eV above r²SCAN's, whose gap is 4.86 eV with the supercell's settings. These values leave out spin–orbit coupling, which hardly changes the ground state's gap. Unless it is said below, a deep level stays put while those edges move, so its depth changes by that edge's shift.", "The formation energies and levels are from single points in our DFT code with r²SCAN, at the same k-point, on the structures that VASP relaxed: the perfect cell's and the defect's at charges of +2, +1, 0, −1, −2, −3 and −4, and also as the trapped electron distorts it. The elements' energies are our DFT code's too, as the chemical potentials are. The structures, the spins, the orbitals that decide which states count and the relaxation that follows a capture are VASP's. So are r²SCAN's own gap and band edges above, and the energy by which the perfect crystal traps a carrier, which therefore compares only roughly with the energies here.", "At the level (+2/+1) the electron is localised on a pair of Hf that were 3.25 Å apart. Its energy is taken from the orbital that it fills, in the distorted cell with that orbital empty, since r²SCAN would spread it out, and moves with the conduction-band bottom from r²SCAN to HSE06. The level (+1/−1) isn't settled, since if the localised electron comes out too deep, it comes out too near the conduction band. The crossing (+2/−1) doesn't depend on that, and lies 5.20 eV above the valence-band top.", "At a charge of +2, it has 6 O at 2.08 to 2.44 Å, where Sr had 6 O at 2.46 to 2.63 Å. At a charge of −1, with one unpaired electron and 51% of the atoms' spin on one Hf, it has 4 O at 2.04 to 2.35 Å, where Sr had 6 O at 2.46 to 2.63 Å (of which 2 O are now 3.07 to 3.45 Å away), and lies 0.7 Å off the site. At a charge of −2, it has 4 O at 2.04 to 2.37 Å, where Sr had 6 O at 2.46 to 2.63 Å (of which 2 O are now 3.14 to 3.51 Å away), and lies 0.8 Å off the site. At a charge of −3, with one unpaired electron and 60% of the atoms' spin on two Hf, it has 4 O at 2.05 to 2.32 Å, where Sr had 6 O at 2.46 to 2.63 Å (of which 2 O are now 3.12 to 3.57 Å away), and lies 0.8 Å off the site. At a charge of +1 the defect has the localised electron. It is shared by two Hf, which close from 3.25 to 3.05 Å and hold 35% and 33% of its orbital.", "At a charge of 0 it or the atoms near it can rearrange, but the best such structure that was found misses being stable by 0.08 eV where it comes nearest: it has 5 O at 2.04 to 2.61 Å, where Sr had 6 O at 2.46 to 2.63 Å (of which 1 O is now 3.22 Å away), and lies 0.4 Å off the site.", "These energies put the crystal 69 meV per atom above its competing phases of other formulas, so it is taken as level with them, which narrows the chemical potentials' range or fixes them.", "At a charge of +1 the defect can capture a hole from the valence-band top, which frees 4.84 eV. The atoms then move, by 3.0 amu^½ Å in mass-weighted distance, and give 1.26 eV to phonons, so the emission peaks at 3.58 eV. Of that relaxation, 0.45 eV is the correction for the cell's size, mostly for the ions' polarisation beyond it. The motion and its forces are only those within the cell. By the forces that set off that motion, the phonons' mean energy is 58 meV, and so the Huang–Rhys factor is 22. That makes the band 0.63 eV wide at half its height in the cold, and 0.71 eV at 300 K. The two states' parabolas cross 2.6 eV up, which is the classical barrier to capture without light. Any error in HSE06's gap passes into these energies. Stiff modes rule the phonons' mean energy, so the Huang–Rhys factor is a lower bound. This isn't the light of a transition within Hf's own d or f shells, which wasn't calculated. The hole is taken from its band's edge, though by this method it first traps itself in this crystal, by 0.79 eV, which would lower the zero-phonon line by as much. In our tests in GaN, this method's emission peaks were 0.15 to 0.9 eV too low.", "Where Hf has a partly filled d or f shell, its levels are less sure, since r²SCAN misplaces such a shell. That near the conduction-band bottom, and at so high a charge, (−2/−3) may not lie in the gap at all, given the error of the correction for the cell's size.", "By this method an electron also traps itself in the perfect crystal, by 0.34 eV, so no more than the rest of its depth binds it to the defect.", "These numbers aren't settled, and are only for information. Counted from the valence-band top, the runs put the level (+1/−1) at 5.37 eV.", "O₂ is taken as no richer than at 1000 K and 1 bar, and all else is at 0 K. With the Fermi level less than 3.73 eV above the valence-band top its energy is below zero, so it would form until it had pushed the Fermi level back. No growth is in equilibrium with so unstable a crystal. Its own atoms' chemical potentials are on average 0.07 eV higher than those that are used, and one element's may be many times that, which would shift the formation energies, but not the levels.", "The level (−2/−3) lies inside r²SCAN's own conduction band, and would leave the gap if it moved with that edge to HSE06's. By this method, the last electron at a charge of −2 and −3 is bound hardly more deeply, if at all, than one that traps itself in the perfect crystal, which gains 0.34 eV with its self-interaction avoided. So it may belong or pass to the host, and those charges may not be stable. The charge −2 is stable by only 0.12 eV, which is within this method's error, so it may not be stable at all. Each charge's spin was chosen at a k-point that splits degenerate levels, and in PBEsol unless another came close there, so a higher one may be the true one. Only the nearest neighbours are listed, so longer bonds may be left out. HSE06 often makes so wide a gap too narrow, by a few tenths of an eV or, in the widest, by over 2 eV, so levels may lie further from one edge or both than is given, and one just inside the true gap may be missed. The edges' error also passes into the formation energies of charged states, and of those with a shallow or localised carrier."]}, "run_times": {"this_property": ["Our DFT code, r²SCAN single point, 10 runs: from 8 s (13 atoms, 48 k-points) to 98 s (65 atoms, 1 k-point, spin-polarised, charged cell) on 4 vCPUs (Intel Xeon), summing to 11 min.", "Our DFT code, HSE06 single point with band energies (13 atoms, 30 k-points, bands at 5 k-points): 40 s on 16 vCPUs (AMD EPYC).", "Our DFT code, r²SCAN single point with band energies (13 atoms, 135 k-points, bands at 4 k-points): 20 s on 4 vCPUs (Intel Xeon 6975P-C).", "Our DFT code, r²SCAN DFPT Γ-point phonons, permittivity and Born charges with their ground state (13 atoms, 48 k-points, further k-points of its own for the field's response): 5 s on one H100 GPU.", "pydefect, finite-size charge corrections, 41 runs: 1 to 5 s each on 4 vCPUs (AMD EPYC), summing to 1.7 min.", "Our DFT code, r²SCAN single point with band energies (13 atoms, 135 k-points, bands at 15 k-points): 49 s on 4 vCPUs (Intel Xeon).", "Its runs, timed or not, include those on the perfect crystal, and any on an element, but not those behind its hull of competing phases."]}}